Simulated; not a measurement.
{"formula": "Sr2CrWO6", "space_group": "P2_1/c", "property": "magnetic ordering temperature, exchange couplings and magnons", "method": {"name": "r²SCAN linear response, with a classical Monte Carlo", "program": "The DFT code and UppASD 6.0.2", "known_error": "On insulators it came within a fifth of the measured ordering temperature for 10 of 16 in our first test, but within a quarter for only 3 of 11 in a second, where it gave 0.5 to 5 times the measured one."}, "notes": ["The spins are turned slightly, with all the electrons free to relax, and the energy is mapped on E = −Σ J e·e over pairs of unit vectors, so a positive J favours parallel spins.", "The response is on a k-mesh of 450 points, with 212 empty bands and a smearing of 0.1 eV.", "The response leaves out the U with which the crystal was relaxed.", "The Curie–Weiss temperature is much rougher than an ordering temperature, and can have the wrong sign where couplings compete.", "The values leave out spin–orbit coupling.", "The remaining notes are on the crystal's structure and ground state.", "The gap in r²SCAN+U may be too narrow, but a U on Mo or W can also open a gap in a crystal that is really a metal.", "The magnetic orders were compared without spin–orbit coupling, which is strong on W, and can change which is lowest.", "r²SCAN+U can choose the wrong magnetic order, or give one to a crystal that really has none."], "caution": "The crystal's structure or ground state is in some doubt; see the notes after the results.", "structure": {"cell": {"a": 5.555, "b": 5.527, "c": 9.682, "beta": 125.27}, "sites": [["Sr", "4e", 0.2493, 0.0064, 0.7488], ["Cr", "2a", 0, 0, 0], ["W", "2d", 0.5, 0, 0.5], ["O", "4e", 0.2136, -0.0001, 0.2489], ["O", "4e", 0.256, 0.7407, 0.0193], ["O", "4e", 0.2839, 0.2448, 0.017]], "relaxed_in": "r²SCAN+U (U = 1 eV on Cr and 3 eV on W)", "starting_structure": "a calculated one from the Alexandria database"}, "values": {"curie_temperature_K": null}, "ground_state": {"method": "r²SCAN+U", "program": "dft", "energy_above_hull_meV_per_atom": 13, "magnetic_order": "ferrimagnetic"}, "notes_on_the_results": {"notes": ["Since this calculation closes the gap, none of the figures below is given as a value.", "In this calculation it is a metal, although the ground state has a gap, so what follows are a metal's couplings and may be far from the insulator's. Its spins are Cr 2.00 μB, with what they induce around them. The moment on W (0.33 μB) counts as induced, and not as a spin.", "The chief couplings in meV, each with the first atom's number of such neighbours: Cr–Cr +9.5 (2 at 5.53 Å), +10.8 (6 at 5.56 Å), +11.4 (4 at 5.57 Å), +8.5 (2 at 7.84 Å), +3.7 (2 at 7.84 Å), +6.7 (2 at 7.90 Å).", "All of one atom's couplings add up to: Cr +164 meV. The model fades them out between 7 and 14 Å, and each sum is of the faded ones, though the chief couplings are given whole.", "In the model this order is stable against every small turn, so no spiral, canting or other order lies lower.", "In a classical Monte Carlo (UppASD) it orders at 527 K, against 636 K in mean field. The Curie–Weiss temperature is +636 K.", "Magnons, by UppASD's linear spin-wave theory without anisotropy: their band is 202 meV wide, and the stiffness D of ħω = Dq² is 1010 meV Å². That is an exchange stiffness A of 6.7 pJ/m. The higher magnons would be broadened by the electrons' spin flips.", "The remaining notes are on the crystal's structure and ground state.", "The lowest calculated mixture of competing phases rests on the fitted energy of W, with which that metal's compounds are usually off by 0.1 eV for each of its atoms, and seldom by over 0.3. Alloys and other metal-rich compounds of W are left out in r²SCAN+U, and one of them might lower the mixture."]}, "run_times": {"this_property": ["r²SCAN single point (20 atoms, 75 k-points, spin-polarised, light settings): 17 s on 16 vCPUs (AMD EPYC).", "r²SCAN single point with exchange couplings (20 atoms, 450 k-points, spin-polarised): 38 min on 16 vCPUs (AMD EPYC).", "UppASD, classical Heisenberg Monte Carlo temperature scan with the model's ground state and spin waves (2 spins and 86 couplings per cell, supercells of some thousands of spins): 19 s on 16 vCPUs (Intel Xeon).", "Together these used 10 vCPU-hours."]}}